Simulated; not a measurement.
{"material": "amorphous Nb₁O₁.₈₂N₀.₄₅ on GaN", "family": "amorphous insulators on GaN and silicon carbide", "design": {"channel": "GaN", "host": "Nb", "guest": null, "share": 0.2, "nitrogen": 0.2}, "what": "one periodic stack of amorphous Nb₁O₁.₈₂N₀.₄₅ and GaN(0001), with two interfaces", "formula": "Ga120Nb33H18N137O66", "method": "Quenched from the melt with the learned potential PET-MAD, and partly relaxed in r²SCAN with the channel's inner planes held. The barriers use this stack's line-up, HSE06 edges for the channel, and dielectric-dependent PBE0 edges for the vibrating glass. The channel is two mirrored halves, whose backs are capped with hydrogen and face each other across a gap.", "check_against_measurements": {"summary": "Barriers for holes were compared with 18 photoemission values from three groups, mostly of simple oxides on GaN. A change of insulator within one group's values was 0.63 eV off, against 1.03 eV for predicting no change, but among the metal oxides alone it was hardly better than predicting no change. Barriers for electrons failed the same check (1.6 eV off, no better than no change), and oxynitrides, the interface's own dipole and the other properties are unchecked.", "properties": {"barrier for holes": {"bar": "missed, with an error in a change of 0.63 eV, where 0.5 was allowed and predicting no change gives 1.03", "least_change_taken_as_resolved": "0.65 eV"}}, "failed": {"barrier for electrons": "an error in a change of 1.63 eV, against a bar of 0.50 and 1.60 for predicting no change"}}, "known_limit": "Against 12 measured cases on GaN and SiC, ten of this method's conduction edges were within about 0.8 eV, as often high as low. MgO's was about 3 eV too low, and that of an oxide of Al and Ti 1.5 eV too high. So a change in the barrier for electrons between insulators was no better than predicting none.", "caveats": ["By our own rule, a cell is partly crystallised if its cations' strongest Bragg peak is over half a perfect crystal's. Glassy ones have 0.15 to 0.4 of it, and some lie between.", "The hybrid's gaps of these glasses can miss those of real films by about 2 eV either way. Silica's is 9.9 eV against a measured 8.9 (Afanas'ev and Stesmans, 2000), and MgO's barriers on GaN are 2.3 eV for holes and 0.1 for electrons, against a measured 1.2 and 2.8 (Supardan and colleagues, 2019)."], "quench_ps": 13.8, "partly_crystallised": false, "strongest_bragg_peak_of_the_cations": 0.218, "barriers_ev": {"electrons": 0.072, "holes": 0.515}, "r2scan_gap_at_one_k_point_ev": 2.038, "largest_force_left_ev_angstrom": 0.099, "structure_from_learned_potential": {"lattice_angstrom": [[9.567, 5.524, 0.0], [-9.567, 5.524, 0.0], [0.0, 0.0, 47.507]], "sites_fractional": [["Ga", 0.005, 0.5024, 0.589], ["Ga", 0.1688, 0.8307, 0.5919], ["Ga", 0.9995, 0.9977, 0.5916], ["Ga", 0.1731, 0.3328, 0.5915], ["Ga", 0.3376, 0.6661, 0.5902], ["Ga", 0.3386, 0.1689, 0.5923], ["Ga", 0.5123, 0.5067, 0.5925], ["Ga", 0.6663, 0.8366, 0.5894], ["Ga", 0.5025, 0.0019, 0.5885], ["Ga", 0.6719, 0.3349, 0.5906], ["Ga", 0.8381, 0.6655, 0.5888], ["Ga", 0.8381, 0.1687, 0.5899], ["N", 0.1726, 0.6675, 0.5768], ["N", 0.3318, 0.9997, 0.5775], ["N", 0.1682, 0.1631, 0.5782], ["N", 0.3407, 0.4994, 0.5779], ["N", 0.4999, 0.8339, 0.5763], ["N", 0.5054, 0.3376, 0.5779], ["N", 0.6728, 0.6725, 0.5769], ["N", 0.8357, 0.0008, 0.5767], ["N", 0.6717, 0.1684, 0.5762], ["N", 0.8366, 0.4983, 0.5756], ["N", 0.0045, 0.835, 0.5776], ["N", 0.0077, 0.3347, 0.5772], ["Ga", 0.1677, 0.6672, 0.5359], ["Ga", 0.3323, 1.0, 0.5364], ["Ga", 0.1669, 0.166, 0.5367], ["Ga", 0.3345, 0.4995, 0.5365], ["Ga", 0.4998, 0.8333, 0.5355], ["Ga", 0.5007, 0.3342, 0.5366], ["Ga", 0.6669, 0.6669, 0.5359], ["Ga", 0.8339, 0.0001, 0.5358], ["Ga", 0.6677, 0.1674, 0.5356], ["Ga", 0.8333, 0.4991, 0.5353], ["Ga", 0.0011, 0.8341, 0.5363], ["Ga", 0.0014, 0.3334, 0.5361], ["N", 0.0, 0.5, 0.5225], ["N", 0.1667, 0.8333, 0.5225], ["N", 0.0, 0.0, 0.5225], ["N", 0.1667, 0.3333, 0.5225], ["N", 0.3333, 0.6667, 0.5225], ["N", 0.3333, 0.1667, 0.5225], ["N", 0.5, 0.5, 0.5225], ["N", 0.6667, 0.8333, 0.5225], ["N", 0.5, 0.0, 0.5225], ["N", 0.6667, 0.3333, 0.5225], ["N", 0.8333, 0.6667, 0.5225], ["N", 0.8333, 0.1667, 0.5225], ["Ga", 0.0, 0.5, 0.4813], ["Ga", 0.1667, 0.8333, 0.4813], ["Ga", 0.0, 0.0, 0.4813], ["Ga", 0.1667, 0.3333, 0.4813], ["Ga", 0.3333, 0.6667, 0.4813], ["Ga", 0.3333, 0.1667, 0.4813], ["Ga", 0.5, 0.5, 0.4813], ["Ga", 0.6667, 0.8333, 0.4813], ["Ga", 0.5, 0.0, 0.4813], ["Ga", 0.6667, 0.3333, 0.4813], ["Ga", 0.8333, 0.6667, 0.4813], ["Ga", 0.8333, 0.1667, 0.4813], ["N", 0.1667, 0.6667, 0.4678], ["N", 0.3333, 1.0, 0.4678], ["N", 0.1667, 0.1667, 0.4678], ["N", 0.3333, 0.5, 0.4678], ["N", 0.5, 0.8333, 0.4678], ["N", 0.5, 0.3333, 0.4678], ["N", 0.6667, 0.6667, 0.4678], ["N", 0.8333, 1.0, 0.4678], ["N", 0.6667, 0.1667, 0.4678], ["N", 0.8333, 0.5, 0.4678], ["N", 0.0, 0.8333, 0.4678], ["N", 1.0, 0.3333, 0.4678], ["Ga", 0.1667, 0.6667, 0.4266], ["Ga", 0.3333, 1.0, 0.4266], ["Ga", 0.1667, 0.1667, 0.4266], ["Ga", 0.3333, 0.5, 0.4266], ["Ga", 0.5, 0.8333, 0.4266], ["Ga", 0.5, 0.3333, 0.4266], ["Ga", 0.6667, 0.6667, 0.4266], ["Ga", 0.8333, 1.0, 0.4266], ["Ga", 0.6667, 0.1667, 0.4266], ["Ga", 0.8333, 0.5, 0.4266], ["Ga", 0.0, 0.8333, 0.4266], ["Ga", 1.0, 0.3333, 0.4266], ["N", 0.0, 0.5, 0.4131], ["N", 0.1667, 0.8333, 0.4131], ["N", 0.0, 0.0, 0.4131], ["N", 0.1667, 0.3333, 0.4131], ["N", 0.3333, 0.6667, 0.4131], ["N", 0.3333, 0.1667, 0.4131], ["N", 0.5, 0.5, 0.4131], ["N", 0.6667, 0.8333, 0.4131], ["N", 0.5, 0.0, 0.4131], ["N", 0.6667, 0.3333, 0.4131], ["N", 0.8333, 0.6667, 0.4131], ["N", 0.8333, 0.1667, 0.4131], ["Ga", 0.0, 0.5, 0.3719], ["Ga", 0.1667, 0.8333, 0.3719], ["Ga", 0.0, 0.0, 0.3719], ["Ga", 0.1667, 0.3333, 0.3719], ["Ga", 0.3333, 0.6667, 0.3719], ["Ga", 0.3333, 0.1667, 0.3719], ["Ga", 0.5, 0.5, 0.3719], ["Ga", 0.6667, 0.8333, 0.3719], ["Ga", 0.5, 0.0, 0.3719], ["Ga", 0.6667, 0.3333, 0.3719], ["Ga", 0.8333, 0.6667, 0.3719], ["Ga", 0.8333, 0.1667, 0.3719], ["N", 0.1667, 0.6667, 0.3585], ["N", 0.3333, 1.0, 0.3585], ["N", 0.1667, 0.1667, 0.3585], ["N", 0.3333, 0.5, 0.3585], ["N", 0.5, 0.8333, 0.3585], ["N", 0.5, 0.3333, 0.3585], ["N", 0.6667, 0.6667, 0.3585], ["N", 0.8333, 1.0, 0.3585], ["N", 0.6667, 0.1667, 0.3585], ["N", 0.8333, 0.5, 0.3585], ["N", 0.0, 0.8333, 0.3585], ["N", 1.0, 0.3333, 0.3585], ["H", 0.3333, 1.0, 0.337], ["H", 0.1667, 0.1667, 0.337], ["H", 0.3333, 0.5, 0.337], ["H", 0.5, 0.8333, 0.337], ["H", 0.6667, 0.6667, 0.337], ["H", 0.6667, 0.1667, 0.337], ["H", 0.8333, 0.5, 0.337], ["H", 0.0, 0.8333, 0.337], ["H", 1.0, 0.3333, 0.337], ["Ga", 0.9916, 0.4992, 0.9978], ["Ga", 0.1624, 0.8312, 0.0009], ["Ga", 0.9902, 0.9954, 0.9958], ["Ga", 0.1579, 0.3331, 0.9989], ["Ga", 0.3287, 0.6661, 0.0022], ["Ga", 0.3275, 0.1648, 0.0017], ["Ga", 0.496, 0.4992, 0.0024], ["Ga", 0.663, 0.832, 0.9981], ["Ga", 0.4944, 0.9968, 0.9997], ["Ga", 0.6621, 0.331, 0.9997], ["Ga", 0.8289, 0.6637, 0.0023], ["Ga", 0.8267, 0.1658, 0.0025], ["N", 0.1588, 0.662, 0.0139], ["N", 0.3289, 0.9979, 0.0139], ["N", 0.1575, 0.1637, 0.0113], ["N", 0.326, 0.4964, 0.0136], ["N", 0.4995, 0.8337, 0.0136], ["N", 0.4959, 0.3316, 0.0141], ["N", 0.6625, 0.6674, 0.0141], ["N", 0.8291, 0.9977, 0.0131], ["N", 0.6584, 0.1642, 0.0141], ["N", 0.827, 0.4961, 0.0141], ["N", 0.996, 0.8347, 0.013], ["N", 0.9936, 0.3351, 0.0133], ["Ga", 0.1648, 0.6655, 0.0546], ["Ga", 0.3332, 0.9993, 0.0548], ["Ga", 0.1642, 0.1657, 0.0537], ["Ga", 0.3319, 0.4992, 0.0548], ["Ga", 0.5012, 0.8342, 0.0545], ["Ga", 0.5003, 0.3331, 0.055], ["Ga", 0.6664, 0.6677, 0.0549], ["Ga", 0.8332, 0.9988, 0.0541], ["Ga", 0.6652, 0.1664, 0.0549], ["Ga", 0.8331, 0.4991, 0.0548], ["Ga", 0.9999, 0.8346, 0.0542], ["Ga", 0.9996, 0.3346, 0.0544], ["N", 0.0, 0.5, 0.0681], ["N", 0.1667, 0.8333, 0.0681], ["N", 0.0, 0.0, 0.0681], ["N", 0.1667, 0.3333, 0.0681], ["N", 0.3333, 0.6667, 0.0681], ["N", 0.3333, 0.1667, 0.0681], ["N", 0.5, 0.5, 0.0681], ["N", 0.6667, 0.8333, 0.0681], ["N", 0.5, 0.0, 0.0681], ["N", 0.6667, 0.3333, 0.0681], ["N", 0.8333, 0.6667, 0.0681], ["N", 0.8333, 0.1667, 0.0681], ["Ga", 0.0, 0.5, 0.1093], ["Ga", 0.1667, 0.8333, 0.1093], ["Ga", 0.0, 0.0, 0.1093], ["Ga", 0.1667, 0.3333, 0.1093], ["Ga", 0.3333, 0.6667, 0.1093], ["Ga", 0.3333, 0.1667, 0.1093], ["Ga", 0.5, 0.5, 0.1093], ["Ga", 0.6667, 0.8333, 0.1093], ["Ga", 0.5, 0.0, 0.1093], ["Ga", 0.6667, 0.3333, 0.1093], ["Ga", 0.8333, 0.6667, 0.1093], ["Ga", 0.8333, 0.1667, 0.1093], ["N", 0.1667, 0.6667, 0.1228], ["N", 0.3333, 1.0, 0.1228], ["N", 0.1667, 0.1667, 0.1228], ["N", 0.3333, 0.5, 0.1228], ["N", 0.5, 0.8333, 0.1228], ["N", 0.5, 0.3333, 0.1228], ["N", 0.6667, 0.6667, 0.1228], ["N", 0.8333, 1.0, 0.1228], ["N", 0.6667, 0.1667, 0.1228], ["N", 0.8333, 0.5, 0.1228], ["N", 0.0, 0.8333, 0.1228], ["N", 1.0, 0.3333, 0.1228], ["Ga", 0.1667, 0.6667, 0.164], ["Ga", 0.3333, 1.0, 0.164], ["Ga", 0.1667, 0.1667, 0.164], ["Ga", 0.3333, 0.5, 0.164], ["Ga", 0.5, 0.8333, 0.164], ["Ga", 0.5, 0.3333, 0.164], ["Ga", 0.6667, 0.6667, 0.164], ["Ga", 0.8333, 1.0, 0.164], ["Ga", 0.6667, 0.1667, 0.164], ["Ga", 0.8333, 0.5, 0.164], ["Ga", 0.0, 0.8333, 0.164], ["Ga", 1.0, 0.3333, 0.164], ["N", 0.0, 0.5, 0.1775], ["N", 0.1667, 0.8333, 0.1775], ["N", 0.0, 0.0, 0.1775], ["N", 0.1667, 0.3333, 0.1775], ["N", 0.3333, 0.6667, 0.1775], ["N", 0.3333, 0.1667, 0.1775], ["N", 0.5, 0.5, 0.1775], ["N", 0.6667, 0.8333, 0.1775], ["N", 0.5, 0.0, 0.1775], ["N", 0.6667, 0.3333, 0.1775], ["N", 0.8333, 0.6667, 0.1775], ["N", 0.8333, 0.1667, 0.1775], ["Ga", 0.0, 0.5, 0.2187], ["Ga", 0.1667, 0.8333, 0.2187], ["Ga", 0.0, 0.0, 0.2187], ["Ga", 0.1667, 0.3333, 0.2187], ["Ga", 0.3333, 0.6667, 0.2187], ["Ga", 0.3333, 0.1667, 0.2187], ["Ga", 0.5, 0.5, 0.2187], ["Ga", 0.6667, 0.8333, 0.2187], ["Ga", 0.5, 0.0, 0.2187], ["Ga", 0.6667, 0.3333, 0.2187], ["Ga", 0.8333, 0.6667, 0.2187], ["Ga", 0.8333, 0.1667, 0.2187], ["N", 0.1667, 0.6667, 0.2322], ["N", 0.3333, 1.0, 0.2322], ["N", 0.1667, 0.1667, 0.2322], ["N", 0.3333, 0.5, 0.2322], ["N", 0.5, 0.8333, 0.2322], ["N", 0.5, 0.3333, 0.2322], ["N", 0.6667, 0.6667, 0.2322], ["N", 0.8333, 1.0, 0.2322], ["N", 0.6667, 0.1667, 0.2322], ["N", 0.8333, 0.5, 0.2322], ["N", 0.0, 0.8333, 0.2322], ["N", 1.0, 0.3333, 0.2322], ["H", 0.3333, 1.0, 0.2536], ["H", 0.1667, 0.1667, 0.2536], ["H", 0.3333, 0.5, 0.2536], ["H", 0.5, 0.8333, 0.2536], ["H", 0.6667, 0.6667, 0.2536], ["H", 0.6667, 0.1667, 0.2536], ["H", 0.8333, 0.5, 0.2536], ["H", 0.0, 0.8333, 0.2536], ["H", 1.0, 0.3333, 0.2536], ["Nb", 0.6632, 0.9029, 0.8763], ["Nb", 0.6376, 0.6286, 0.7664], ["O", 0.802, 0.1488, 0.964], ["Nb", 0.0494, 0.6565, 0.6587], ["O", 0.9052, 0.0089, 0.7874], ["O", 0.6515, 0.5252, 0.7373], ["O", 0.5663, 0.5548, 0.6311], ["N", 0.2996, 0.4396, 0.8232], ["O", 0.6038, 0.1895, 0.7983], ["O", 0.8194, 0.7126, 0.785], ["O", 0.5804, 0.9833, 0.7207], ["N", 0.5065, 0.2454, 0.852], ["O", 0.5953, 0.9417, 0.7908], ["O", 0.6682, 0.4707, 0.6834], ["O", 0.8788, 0.1602, 0.7418], ["O", 0.2047, 0.3208, 0.6297], ["Nb", 0.5912, 0.3993, 0.8803], ["O", 0.4997, 0.0269, 0.6263], ["O", 0.4809, 0.487, 0.8752], ["O", 0.3391, 0.6979, 0.9642], ["Nb", 0.2419, 0.782, 0.8295], ["O", 0.4285, 0.5645, 0.7681], ["O", 0.8034, 0.4773, 0.7963], ["O", 0.192, 0.179, 0.7898], ["Nb", 0.8032, 0.7927, 0.9397], ["O", 0.0145, 0.5924, 0.8437], ["O", 0.0937, 0.0837, 0.7349], ["O", 0.322, 0.7219, 0.7983], ["O", 0.6847, 0.5814, 0.9168], ["N", 0.5035, 0.3177, 0.9142], ["Nb", 0.1249, 0.3572, 0.9219], ["O", 0.9315, 0.7125, 0.6752], ["Nb", 0.3399, 0.5311, 0.8581], ["O", 0.433, 0.9909, 0.6766], ["Nb", 0.3656, 0.8575, 0.7034], ["N", 0.9408, 0.9606, 0.9559], ["N", 0.6614, 0.8271, 0.9568], ["O", 0.7821, 0.2612, 0.839], ["O", 0.3094, 0.7959, 0.9156], ["N", 0.6837, 0.3231, 0.6308], ["Nb", 0.3069, 0.2943, 0.6578], ["O", 0.4868, 0.9979, 0.9597], ["O", 0.1506, 0.3519, 0.7653], ["O", 0.46, 0.6553, 0.9175], ["O", 0.2285, 0.8954, 0.8597], ["O", 0.293, 0.352, 0.9209], ["N", 0.965, 0.5198, 0.9581], ["Nb", 0.6284, 0.0582, 0.8238], ["O", 0.8231, 0.0552, 0.6858], ["O", 0.1895, 0.4065, 0.878], ["O", 0.8064, 0.6466, 0.9632], ["N", 0.5642, 0.0093, 0.8634], ["O", 0.974, 0.6844, 0.9163], ["O", 0.1247, 0.3416, 0.9609], ["Nb", 0.5764, 0.3463, 0.7171], ["O", 0.6504, 0.8604, 0.6286], ["O", 0.7954, 0.8816, 0.9036], ["Nb", 0.0324, 0.1549, 0.7621], ["Nb", 0.6255, 0.3504, 0.8142], ["Nb", 0.7878, 0.8683, 0.813], ["O", 0.5209, 0.4148, 0.7945], ["O", 0.6445, 0.7792, 0.7506], ["Nb", 0.3094, 0.371, 0.7886], ["O", 0.4552, 0.7585, 0.6849], ["O", 0.3472, 0.1615, 0.9627], ["N", 0.8532, 0.1696, 0.6305], ["N", 0.786, 0.405, 0.8972], ["N", 0.4376, 0.2297, 0.6866], ["N", 0.7447, 0.497, 0.8462], ["O", 0.8744, 0.7921, 0.8357], ["O", 0.3919, 0.4845, 0.6727], ["O", 0.939, 0.4661, 0.6767], ["Nb", 0.8172, 0.9987, 0.6482], ["O", 0.2831, 0.9652, 0.7206], ["Nb", 0.8625, 0.4272, 0.8605], ["O", 0.2807, 0.6691, 0.8526], ["O", 0.0919, 0.7651, 0.805], ["Nb", 0.7414, 0.1324, 0.7138], ["Nb", 0.7409, 0.6185, 0.6589], ["O", 0.4892, 0.4988, 0.9638], ["Nb", 0.4627, 0.7632, 0.7725], ["N", 0.373, 0.1946, 0.6319], ["Nb", 0.9039, 0.6526, 0.8162], ["Nb", 0.2767, 0.13, 0.7155], ["Nb", 0.5107, 0.16, 0.6513], ["Nb", 0.4871, 0.1717, 0.9415], ["O", 0.535, 0.7341, 0.8649], ["N", 0.4051, 0.2662, 0.7396], ["O", 0.3718, 0.7782, 0.742], ["Nb", 0.8394, 0.3278, 0.6488], ["O", 0.8452, 0.6337, 0.6264], ["O", 0.1442, 0.7857, 0.6298], ["N", 0.7568, 0.9846, 0.8392], ["O", 0.9515, 0.1931, 0.9121], ["O", 0.1261, 0.5224, 0.9178], ["O", 0.0006, 0.495, 0.6278], ["Nb", 0.4797, 0.498, 0.9259], ["Nb", 0.1198, 0.6883, 0.9345], ["O", 0.9571, 0.9785, 0.6308], ["O", 0.7017, 0.2029, 0.6765], ["Nb", 0.4854, 0.6669, 0.6561], ["O", 0.4155, 0.0632, 0.9057], ["N", 0.6608, 0.3253, 0.9588], ["Nb", 0.8064, 0.047, 0.9347], ["N", 0.6318, 0.9757, 0.9146], ["O", 0.1781, 0.1761, 0.6835], ["O", 0.1559, 0.8184, 0.9625], ["O", 0.1943, 0.7211, 0.6855], ["O", 0.3638, 0.6584, 0.6286], ["Nb", 0.8031, 0.4883, 0.9375], ["O", 0.6858, 0.2691, 0.7277], ["Nb", 0.4135, 0.0475, 0.8671], ["O", 0.6941, 0.7511, 0.6701], ["O", 0.6094, 0.7211, 0.8048], ["O", 0.4109, 0.9622, 0.8234], ["Nb", 0.462, 0.8175, 0.9361]]}, "structure_after_r2scan": {"lattice_angstrom": [[9.567, 5.524, 0.0], [-9.567, 5.524, 0.0], [0.0, 0.0, 47.507]], "sites_fractional": [["Ga", 0.006, 0.5027, 0.5891], ["Ga", 0.1695, 0.8315, 0.5917], ["Ga", 0.9996, 0.9979, 0.5917], ["Ga", 0.1744, 0.3335, 0.5916], ["Ga", 0.338, 0.6665, 0.5902], ["Ga", 0.3394, 0.17, 0.5925], ["Ga", 0.5137, 0.5084, 0.5927], ["Ga", 0.6668, 0.8372, 0.5893], ["Ga", 0.503, 0.0027, 0.5886], ["Ga", 0.6725, 0.3351, 0.5904], ["Ga", 0.8392, 0.6657, 0.5892], ["Ga", 0.8388, 0.1694, 0.59], ["N", 0.1732, 0.668, 0.5769], ["N", 0.3328, 0.0007, 0.5775], ["N", 0.1687, 0.1636, 0.5784], ["N", 0.342, 0.5003, 0.578], ["N", 0.5003, 0.8345, 0.5763], ["N", 0.5063, 0.3389, 0.5779], ["N", 0.6746, 0.6735, 0.5771], ["N", 0.8363, 0.0016, 0.5768], ["N", 0.6723, 0.1687, 0.5761], ["N", 0.8379, 0.4992, 0.5758], ["N", 0.0048, 0.8352, 0.5777], ["N", 0.0087, 0.3353, 0.5773], ["Ga", 0.1678, 0.6673, 0.5359], ["Ga", 0.3324, 0.0002, 0.5364], ["Ga", 0.167, 0.166, 0.5368], ["Ga", 0.3347, 0.4997, 0.5366], ["Ga", 0.4997, 0.8334, 0.5355], ["Ga", 0.5007, 0.3344, 0.5366], ["Ga", 0.6673, 0.6671, 0.536], ["Ga", 0.834, 0.0004, 0.5359], ["Ga", 0.6677, 0.1674, 0.5356], ["Ga", 0.8334, 0.4993, 0.5354], ["Ga", 0.001, 0.8341, 0.5363], ["Ga", 0.0015, 0.3335, 0.5361], ["N", 0.0, 0.5, 0.5225], ["N", 0.1667, 0.8333, 0.5225], ["N", 0.0, 0.0, 0.5225], ["N", 0.1667, 0.3333, 0.5225], ["N", 0.3333, 0.6667, 0.5225], ["N", 0.3333, 0.1667, 0.5225], ["N", 0.5, 0.5, 0.5225], ["N", 0.6667, 0.8333, 0.5225], ["N", 0.5, 0.0, 0.5225], ["N", 0.6667, 0.3333, 0.5225], ["N", 0.8333, 0.6667, 0.5225], ["N", 0.8333, 0.1667, 0.5225], ["Ga", 0.0, 0.5, 0.4813], ["Ga", 0.1667, 0.8333, 0.4813], ["Ga", 0.0, 0.0, 0.4813], ["Ga", 0.1667, 0.3333, 0.4813], ["Ga", 0.3333, 0.6667, 0.4813], ["Ga", 0.3333, 0.1667, 0.4813], ["Ga", 0.5, 0.5, 0.4813], ["Ga", 0.6667, 0.8333, 0.4813], ["Ga", 0.5, 0.0, 0.4813], ["Ga", 0.6667, 0.3333, 0.4813], ["Ga", 0.8333, 0.6667, 0.4813], ["Ga", 0.8333, 0.1667, 0.4813], ["N", 0.1667, 0.6667, 0.4678], ["N", 0.3333, 1.0, 0.4678], ["N", 0.1667, 0.1667, 0.4678], ["N", 0.3333, 0.5, 0.4678], ["N", 0.5, 0.8333, 0.4678], ["N", 0.5, 0.3333, 0.4678], ["N", 0.6667, 0.6667, 0.4678], ["N", 0.8333, 1.0, 0.4678], ["N", 0.6667, 0.1667, 0.4678], ["N", 0.8333, 0.5, 0.4678], ["N", 0.0, 0.8333, 0.4678], ["N", 1.0, 0.3333, 0.4678], ["Ga", 0.1667, 0.6667, 0.4266], ["Ga", 0.3333, 1.0, 0.4266], ["Ga", 0.1667, 0.1667, 0.4266], ["Ga", 0.3333, 0.5, 0.4266], ["Ga", 0.5, 0.8333, 0.4266], ["Ga", 0.5, 0.3333, 0.4266], ["Ga", 0.6667, 0.6667, 0.4266], ["Ga", 0.8333, 1.0, 0.4266], ["Ga", 0.6667, 0.1667, 0.4266], ["Ga", 0.8333, 0.5, 0.4266], ["Ga", 0.0, 0.8333, 0.4266], ["Ga", 1.0, 0.3333, 0.4266], ["N", 0.0, 0.5, 0.4131], ["N", 0.1667, 0.8333, 0.4131], ["N", 0.0, 0.0, 0.4131], ["N", 0.1667, 0.3333, 0.4131], ["N", 0.3333, 0.6667, 0.4131], ["N", 0.3333, 0.1667, 0.4131], ["N", 0.5, 0.5, 0.4131], ["N", 0.6667, 0.8333, 0.4131], ["N", 0.5, 0.0, 0.4131], ["N", 0.6667, 0.3333, 0.4131], ["N", 0.8333, 0.6667, 0.4131], ["N", 0.8333, 0.1667, 0.4131], ["Ga", 0.0, 0.5, 0.3719], ["Ga", 0.1667, 0.8333, 0.3719], ["Ga", 0.0, 0.0, 0.3719], ["Ga", 0.1667, 0.3333, 0.3719], ["Ga", 0.3333, 0.6667, 0.3719], ["Ga", 0.3333, 0.1667, 0.3719], ["Ga", 0.5, 0.5, 0.3719], ["Ga", 0.6667, 0.8333, 0.3719], ["Ga", 0.5, 0.0, 0.3719], ["Ga", 0.6667, 0.3333, 0.3719], ["Ga", 0.8333, 0.6667, 0.3719], ["Ga", 0.8333, 0.1667, 0.3719], ["N", 0.1667, 0.6667, 0.3585], ["N", 0.3333, 1.0, 0.3585], ["N", 0.1667, 0.1667, 0.3585], ["N", 0.3333, 0.5, 0.3585], ["N", 0.5, 0.8333, 0.3585], ["N", 0.5, 0.3333, 0.3585], ["N", 0.6667, 0.6667, 0.3585], ["N", 0.8333, 1.0, 0.3585], ["N", 0.6667, 0.1667, 0.3585], ["N", 0.8333, 0.5, 0.3585], ["N", 0.0, 0.8333, 0.3585], ["N", 1.0, 0.3333, 0.3585], ["H", 0.3333, 1.0, 0.337], ["H", 0.1667, 0.1667, 0.337], ["H", 0.3333, 0.5, 0.337], ["H", 0.5, 0.8333, 0.337], ["H", 0.6667, 0.6667, 0.337], ["H", 0.6667, 0.1667, 0.337], ["H", 0.8333, 0.5, 0.337], ["H", 0.0, 0.8333, 0.337], ["H", 1.0, 0.3333, 0.337], ["Ga", 0.9925, 0.5001, 0.9978], ["Ga", 0.1634, 0.8313, 0.001], ["Ga", 0.9917, 0.9957, 0.9962], ["Ga", 0.1594, 0.3346, 0.9987], ["Ga", 0.3305, 0.6674, 0.0021], ["Ga", 0.3293, 0.1655, 0.0015], ["Ga", 0.4968, 0.4997, 0.0022], ["Ga", 0.6646, 0.8329, 0.9974], ["Ga", 0.4958, 0.9976, 0.9996], ["Ga", 0.6632, 0.331, 0.0001], ["Ga", 0.8289, 0.664, 0.0024], ["Ga", 0.8279, 0.1655, 0.0027], ["N", 0.1601, 0.6625, 0.0138], ["N", 0.3301, 0.9984, 0.0138], ["N", 0.1595, 0.165, 0.0112], ["N", 0.3274, 0.4975, 0.0135], ["N", 0.501, 0.835, 0.0135], ["N", 0.4968, 0.3322, 0.014], ["N", 0.6629, 0.6681, 0.0139], ["N", 0.8304, 0.9978, 0.0132], ["N", 0.6597, 0.1641, 0.0141], ["N", 0.828, 0.497, 0.0142], ["N", 0.9969, 0.8343, 0.0131], ["N", 0.9947, 0.3356, 0.0132], ["Ga", 0.1649, 0.6655, 0.0546], ["Ga", 0.3335, 0.9995, 0.0547], ["Ga", 0.1645, 0.166, 0.0536], ["Ga", 0.332, 0.4993, 0.0547], ["Ga", 0.5016, 0.8345, 0.0544], ["Ga", 0.5003, 0.3333, 0.0549], ["Ga", 0.6663, 0.6679, 0.0548], ["Ga", 0.833, 0.9986, 0.0541], ["Ga", 0.6652, 0.1662, 0.0549], ["Ga", 0.8332, 0.4992, 0.0548], ["Ga", 0.9999, 0.8345, 0.0543], ["Ga", 0.9997, 0.3347, 0.0543], ["N", 0.0, 0.5, 0.0681], ["N", 0.1667, 0.8333, 0.0681], ["N", 0.0, 0.0, 0.0681], ["N", 0.1667, 0.3333, 0.0681], ["N", 0.3333, 0.6667, 0.0681], ["N", 0.3333, 0.1667, 0.0681], ["N", 0.5, 0.5, 0.0681], ["N", 0.6667, 0.8333, 0.0681], ["N", 0.5, 0.0, 0.0681], ["N", 0.6667, 0.3333, 0.0681], ["N", 0.8333, 0.6667, 0.0681], ["N", 0.8333, 0.1667, 0.0681], ["Ga", 0.0, 0.5, 0.1093], ["Ga", 0.1667, 0.8333, 0.1093], ["Ga", 0.0, 0.0, 0.1093], ["Ga", 0.1667, 0.3333, 0.1093], ["Ga", 0.3333, 0.6667, 0.1093], ["Ga", 0.3333, 0.1667, 0.1093], ["Ga", 0.5, 0.5, 0.1093], ["Ga", 0.6667, 0.8333, 0.1093], ["Ga", 0.5, 0.0, 0.1093], ["Ga", 0.6667, 0.3333, 0.1093], ["Ga", 0.8333, 0.6667, 0.1093], ["Ga", 0.8333, 0.1667, 0.1093], ["N", 0.1667, 0.6667, 0.1228], ["N", 0.3333, 1.0, 0.1228], ["N", 0.1667, 0.1667, 0.1228], ["N", 0.3333, 0.5, 0.1228], ["N", 0.5, 0.8333, 0.1228], ["N", 0.5, 0.3333, 0.1228], ["N", 0.6667, 0.6667, 0.1228], ["N", 0.8333, 1.0, 0.1228], ["N", 0.6667, 0.1667, 0.1228], ["N", 0.8333, 0.5, 0.1228], ["N", 0.0, 0.8333, 0.1228], ["N", 1.0, 0.3333, 0.1228], ["Ga", 0.1667, 0.6667, 0.164], ["Ga", 0.3333, 1.0, 0.164], ["Ga", 0.1667, 0.1667, 0.164], ["Ga", 0.3333, 0.5, 0.164], ["Ga", 0.5, 0.8333, 0.164], ["Ga", 0.5, 0.3333, 0.164], ["Ga", 0.6667, 0.6667, 0.164], ["Ga", 0.8333, 1.0, 0.164], ["Ga", 0.6667, 0.1667, 0.164], ["Ga", 0.8333, 0.5, 0.164], ["Ga", 0.0, 0.8333, 0.164], ["Ga", 1.0, 0.3333, 0.164], ["N", 0.0, 0.5, 0.1775], ["N", 0.1667, 0.8333, 0.1775], ["N", 0.0, 0.0, 0.1775], ["N", 0.1667, 0.3333, 0.1775], ["N", 0.3333, 0.6667, 0.1775], ["N", 0.3333, 0.1667, 0.1775], ["N", 0.5, 0.5, 0.1775], ["N", 0.6667, 0.8333, 0.1775], ["N", 0.5, 0.0, 0.1775], ["N", 0.6667, 0.3333, 0.1775], ["N", 0.8333, 0.6667, 0.1775], ["N", 0.8333, 0.1667, 0.1775], ["Ga", 0.0, 0.5, 0.2187], ["Ga", 0.1667, 0.8333, 0.2187], ["Ga", 0.0, 0.0, 0.2187], ["Ga", 0.1667, 0.3333, 0.2187], ["Ga", 0.3333, 0.6667, 0.2187], ["Ga", 0.3333, 0.1667, 0.2187], ["Ga", 0.5, 0.5, 0.2187], ["Ga", 0.6667, 0.8333, 0.2187], ["Ga", 0.5, 0.0, 0.2187], ["Ga", 0.6667, 0.3333, 0.2187], ["Ga", 0.8333, 0.6667, 0.2187], ["Ga", 0.8333, 0.1667, 0.2187], ["N", 0.1667, 0.6667, 0.2322], ["N", 0.3333, 1.0, 0.2322], ["N", 0.1667, 0.1667, 0.2322], ["N", 0.3333, 0.5, 0.2322], ["N", 0.5, 0.8333, 0.2322], ["N", 0.5, 0.3333, 0.2322], ["N", 0.6667, 0.6667, 0.2322], ["N", 0.8333, 1.0, 0.2322], ["N", 0.6667, 0.1667, 0.2322], ["N", 0.8333, 0.5, 0.2322], ["N", 0.0, 0.8333, 0.2322], ["N", 1.0, 0.3333, 0.2322], ["H", 0.3333, 1.0, 0.2536], ["H", 0.1667, 0.1667, 0.2536], ["H", 0.3333, 0.5, 0.2536], ["H", 0.5, 0.8333, 0.2536], ["H", 0.6667, 0.6667, 0.2536], ["H", 0.6667, 0.1667, 0.2536], ["H", 0.8333, 0.5, 0.2536], ["H", 0.0, 0.8333, 0.2536], ["H", 1.0, 0.3333, 0.2536], ["Nb", 0.6686, 0.9058, 0.8757], ["Nb", 0.6422, 0.6336, 0.7662], ["O", 0.8055, 0.1456, 0.9643], ["Nb", 0.0487, 0.6621, 0.6586], ["O", 0.9096, 0.0156, 0.7871], ["O", 0.6559, 0.5288, 0.7375], ["O", 0.5696, 0.5615, 0.631], ["N", 0.3082, 0.4478, 0.8239], ["O", 0.6089, 0.1917, 0.798], ["O", 0.8232, 0.7187, 0.7853], ["O", 0.5846, 0.9878, 0.721], ["N", 0.5126, 0.2479, 0.8519], ["O", 0.6002, 0.9443, 0.791], ["O", 0.67, 0.4776, 0.6833], ["O", 0.8867, 0.1695, 0.7414], ["O", 0.2048, 0.322, 0.6299], ["Nb", 0.5965, 0.4048, 0.8796], ["O", 0.5017, 0.0302, 0.6263], ["O", 0.4814, 0.4869, 0.876], ["O", 0.3437, 0.7002, 0.9643], ["Nb", 0.2427, 0.7836, 0.8296], ["O", 0.4334, 0.5696, 0.7683], ["O", 0.8076, 0.4834, 0.7961], ["O", 0.1961, 0.1854, 0.7906], ["Nb", 0.8111, 0.7937, 0.939], ["O", 0.0221, 0.6002, 0.8435], ["O", 0.1011, 0.0929, 0.7355], ["O", 0.3268, 0.7298, 0.7982], ["O", 0.686, 0.5824, 0.9168], ["N", 0.512, 0.3206, 0.9136], ["Nb", 0.1263, 0.3579, 0.9217], ["O", 0.9356, 0.7241, 0.6753], ["Nb", 0.3438, 0.5363, 0.8589], ["O", 0.4393, 0.9965, 0.677], ["Nb", 0.3675, 0.8603, 0.7032], ["N", 0.9451, 0.9578, 0.9564], ["N", 0.6636, 0.828, 0.9561], ["O", 0.7857, 0.2677, 0.839], ["O", 0.3086, 0.7932, 0.9159], ["N", 0.6846, 0.3252, 0.6305], ["Nb", 0.307, 0.296, 0.6579], ["O", 0.4909, 0.9996, 0.9596], ["O", 0.1605, 0.3601, 0.7655], ["O", 0.4567, 0.6523, 0.917], ["O", 0.232, 0.9008, 0.8591], ["O", 0.2939, 0.3493, 0.9206], ["N", 0.9621, 0.5199, 0.9582], ["Nb", 0.6308, 0.0602, 0.8236], ["O", 0.8221, 0.0575, 0.6856], ["O", 0.1922, 0.4119, 0.8786], ["O", 0.8035, 0.6458, 0.9636], ["N", 0.5684, 0.0098, 0.8634], ["O", 0.9741, 0.6936, 0.9173], ["O", 0.1284, 0.3457, 0.9608], ["Nb", 0.5799, 0.3502, 0.7171], ["O", 0.6499, 0.8618, 0.6283], ["O", 0.7993, 0.8838, 0.9035], ["Nb", 0.0378, 0.1639, 0.762], ["Nb", 0.6329, 0.3537, 0.8139], ["Nb", 0.7923, 0.8739, 0.8123], ["O", 0.5254, 0.4178, 0.7947], ["O", 0.6485, 0.7836, 0.7503], ["Nb", 0.3157, 0.3754, 0.7893], ["O", 0.4555, 0.7612, 0.6845], ["O", 0.3509, 0.1609, 0.9625], ["N", 0.8509, 0.1712, 0.6307], ["N", 0.7947, 0.41, 0.8973], ["N", 0.4399, 0.2351, 0.6867], ["N", 0.7503, 0.5032, 0.8462], ["O", 0.8784, 0.7983, 0.8358], ["O", 0.394, 0.4867, 0.6727], ["O", 0.9343, 0.4755, 0.6767], ["Nb", 0.816, 0.9998, 0.648], ["O", 0.2879, 0.9696, 0.7206], ["Nb", 0.8696, 0.4339, 0.8604], ["O", 0.2851, 0.6742, 0.8527], ["O", 0.0936, 0.7687, 0.8048], ["Nb", 0.7453, 0.137, 0.7138], ["Nb", 0.7453, 0.6265, 0.6593], ["O", 0.4893, 0.497, 0.9636], ["Nb", 0.4654, 0.7656, 0.7723], ["N", 0.3729, 0.1955, 0.6321], ["Nb", 0.9069, 0.659, 0.8166], ["Nb", 0.2816, 0.1347, 0.7155], ["Nb", 0.513, 0.1633, 0.6511], ["Nb", 0.49, 0.1714, 0.9411], ["O", 0.541, 0.7357, 0.8646], ["N", 0.4106, 0.2693, 0.7399], ["O", 0.3748, 0.7788, 0.7415], ["Nb", 0.8402, 0.3325, 0.6488], ["O", 0.8482, 0.6338, 0.6269], ["O", 0.1451, 0.7901, 0.6296], ["N", 0.7621, 0.9896, 0.8391], ["O", 0.9555, 0.191, 0.9126], ["O", 0.1202, 0.5206, 0.9181], ["O", 0.0021, 0.4954, 0.628], ["Nb", 0.4798, 0.4971, 0.9256], ["Nb", 0.1184, 0.689, 0.9343], ["O", 0.9555, 0.979, 0.6307], ["O", 0.7055, 0.2095, 0.6768], ["Nb", 0.4859, 0.6681, 0.6558], ["O", 0.4224, 0.0636, 0.9053], ["N", 0.6624, 0.3236, 0.9595], ["Nb", 0.8067, 0.0436, 0.9348], ["N", 0.6342, 0.9768, 0.9144], ["O", 0.1795, 0.1784, 0.6838], ["O", 0.1593, 0.8175, 0.9627], ["O", 0.1955, 0.7274, 0.6852], ["O", 0.3631, 0.6588, 0.6287], ["Nb", 0.7993, 0.4856, 0.9375], ["O", 0.688, 0.2721, 0.7279], ["Nb", 0.418, 0.0498, 0.8665], ["O", 0.6947, 0.7567, 0.6703], ["O", 0.6131, 0.7267, 0.8046], ["O", 0.4154, 0.9664, 0.8235], ["Nb", 0.4642, 0.8171, 0.9359]]}, "definitions": "The barrier for holes is the channel's valence edge less the insulator's, and that for electrons is the insulator's conduction edge less the channel's. By our own rule, the glass's valence edge passes over one filled level for every 20 anions, which in oxides usually puts it 0.2 to 0.7 eV under the highest, and with nitrogen can put it further. Its conduction edge passes over up to as many empty levels that are spread over fewer than ten atoms.", "run_times": ["r²SCAN and HSE06 on the channel's crystal (4 atoms): 11 s on 16 vCPUs (Intel Xeon).", "melt, quench and vibrations of the glass with PET-MAD, 6 runs (101 atoms): 862 to 1,415 s each on 4 vCPUs (AMD EPYC, Intel Xeon).", "r²SCAN relaxation of the glass in the DFT code, 6 runs (101 atoms): 266 to 658 s each on 16 vCPUs (AMD EPYC).", "levels of the glass in the DFT code, once with HSE06 and twice with dielectric-dependent PBE0, 6 runs (101 atoms): 251 to 495 s each on 16 vCPUs (AMD EPYC, Intel Xeon).", "melt and quench of the insulator on the channel with PET-MAD, 10 runs (284 atoms): 994 to 1,661 s each on 16 vCPUs (AMD EPYC, Intel Xeon).", "r²SCAN relaxation of the stack in the DFT code, 10 runs (374 atoms): 409 to 1,223 s each on 16 vCPUs (AMD EPYC, Intel Xeon)."]}